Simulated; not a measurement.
{"material": "amorphous Ti₂Y₂O₇ on Ge", "family": "amorphous insulators on silicon, germanium and other cubic channels", "design": {"channel": "Ge", "host": "Ti", "guest": "Y", "share": 0.5, "nitrogen": 0}, "what": "one cell of amorphous Ti₂Y₂O₇", "formula": "Ti18Y18O63", "method": "Quenched from the melt with the learned potential PET-MAD, which also gave the vibrations, and relaxed with its cell in r²SCAN (our DFT code). The gap with vibrations is from one snapshot, so its difference from the gap at rest is noisy. A gap is at Γ. It passes over one filled level for every 20 anions, and up to as many empty ones that are spread over fewer than ten atoms. The optical permittivity is from r²SCAN in VASP.", "check_against_measurements": {"summary": "This method failed its check, against internal photoemission from one group on 12 channels and photoemission from seven groups on silicon. Between channels, a change in the insulator's conduction edge over the channel's valence edge was 0.68 eV off (root mean square), where 0.5 was allowed and predicting no change gives 0.70. A change of insulator was 0.69 eV off for electrons, against 0.64, and 0.87 for holes, against 0.92. Without silica, both were about twice as far off as predicting no change. Against internal photoemission, the conduction edges of insulators other than silica lay 0.5 eV too low on silicon, on average, and 0.5 eV too high on germanium. Barriers for holes were 0.7 eV too high on average, and Al₂O₃'s and HfO₂'s on silicon 0.9 to 2.3 eV too high. Nine of the alloy channels weren't compared, SiGe among them. The channel's gap, which the barrier for electrons subtracts, is unchecked, as are the density, the permittivity and the bonds.", "properties": {}}, "caveats": ["By our own rule, a cell is partly crystallised if its cations' strongest Bragg peak is over half a perfect crystal's. Glassy ones have 0.15 to 0.4 of it, and some lie between.", "The hybrid's gaps of these glasses can miss those of real films by about 2 eV either way. Silica's is 9.9 eV against a measured 8.9 (Afanas'ev and Stesmans, 2000)."], "quench_ps": 15.3, "partly_crystallised": false, "density_g_cm3": 4.371, "optical_permittivity_zz": 4.268, "gap_ev": {"r2scan": 3.44, "hse06": 4.641, "dielectric_dependent_pbe0": 5.26, "dielectric_dependent_pbe0_with_vibrations": 5.209}, "cations": {"Ti": {"anions_around": 5.278, "median_bond_angstrom": 1.895}, "Y": {"anions_around": 7.111, "median_bond_angstrom": 2.335}}, "largest_force_left_ev_angstrom": 0.031, "structure_from_learned_potential": {"lattice_angstrom": [[10.976, 0.0, 0.0], [0.0, 10.976, 0.0], [0.0, 0.0, 10.976]], "sites_fractional": [["Ti", 0.1779, 0.9984, 0.7227], ["O", 0.6169, 0.46, 0.2838], ["O", 0.1602, 0.6423, 0.8142], ["Y", 0.6715, 0.9518, 0.3523], ["Ti", 0.4864, 0.7653, 0.6837], ["Y", 0.8019, 0.1423, 0.1396], ["Y", 0.1574, 0.3066, 0.6333], ["Ti", 0.0546, 0.6561, 0.9749], ["O", 0.9486, 0.5666, 0.0682], ["O", 0.3391, 0.0343, 0.8116], ["O", 0.2173, 0.3671, 0.8353], ["Y", 0.543, 0.4341, 0.6633], ["O", 0.7881, 0.8221, 0.7616], ["O", 0.596, 0.646, 0.6836], ["O", 0.6566, 0.7642, 0.293], ["Y", 0.1089, 0.1037, 0.1589], ["Y", 0.4886, 0.708, 0.3626], ["O", 0.5102, 0.4663, 0.8495], ["Ti", 0.9628, 0.2429, 0.3834], ["Y", 0.1517, 0.8019, 0.2186], ["O", 0.9044, 0.6198, 0.5764], ["O", 0.1046, 0.5851, 0.2911], ["O", 0.3122, 0.0359, 0.5685], ["O", 0.983, 0.78, 0.347], ["Y", 0.4852, 0.1033, 0.6557], ["Ti", 0.3031, 0.5772, 0.5342], ["O", 0.4929, 0.2843, 0.1744], ["O", 0.3424, 0.5125, 0.6723], ["Y", 0.7319, 0.6478, 0.8463], ["Ti", 0.8453, 0.4264, 0.0495], ["Ti", 0.3241, 0.0068, 0.4064], ["O", 0.2359, 0.4077, 0.4709], ["O", 0.2213, 0.7105, 0.0435], ["O", 0.363, 0.2569, 0.7024], ["Ti", 0.1403, 0.4265, 0.3334], ["Ti", 0.7584, 0.4327, 0.3417], ["O", 0.9593, 0.3471, 0.9371], ["Ti", 0.656, 0.9314, 0.0538], ["O", 0.1337, 0.1532, 0.7564], ["O", 0.4393, 0.5293, 0.4471], ["Ti", 0.98, 0.6284, 0.4182], ["O", 0.9851, 0.418, 0.4319], ["O", 0.1735, 0.9518, 0.3514], ["O", 0.8603, 0.2785, 0.6241], ["O", 0.7824, 0.2498, 0.3879], ["Y", 0.3108, 0.8767, 0.9512], ["Y", 0.4303, 0.1076, 0.1281], ["O", 0.3462, 0.1456, 0.3214], ["O", 0.9447, 0.0965, 0.2945], ["O", 0.0289, 0.4574, 0.6915], ["O", 0.5693, 0.9124, 0.6805], ["O", 0.7192, 0.5306, 0.026], ["Y", 0.9173, 0.9257, 0.9072], ["O", 0.8504, 0.0459, 0.738], ["O", 0.7737, 0.4634, 0.7607], ["Y", 0.5589, 0.3902, 0.0258], ["Ti", 0.7002, 0.2361, 0.5427], ["O", 0.4912, 0.9329, 0.0249], ["O", 0.2075, 0.217, 0.0187], ["O", 0.0866, 0.9108, 0.6205], ["O", 0.6619, 0.0748, 0.5356], ["O", 0.3223, 0.6964, 0.2597], ["O", 0.4046, 0.7433, 0.8249], ["O", 0.0012, 0.7941, 0.0629], ["O", 0.2837, 0.4313, 0.2389], ["O", 0.2478, 0.9674, 0.1198], ["Y", 0.9989, 0.9625, 0.4592], ["O", 0.6397, 0.242, 0.7143], ["Ti", 0.0473, 0.6217, 0.6956], ["Ti", 0.1232, 0.3512, 0.9673], ["O", 0.7378, 0.2904, 0.0013], ["Ti", 0.2898, 0.5727, 0.148], ["O", 0.1338, 0.6351, 0.5401], ["Ti", 0.3126, 0.204, 0.8537], ["O", 0.4643, 0.9172, 0.3784], ["O", 0.1706, 0.4996, 0.0262], ["O", 0.3859, 0.7346, 0.5489], ["Y", 0.4384, 0.3445, 0.3471], ["O", 0.6157, 0.0606, 0.1877], ["O", 0.7924, 0.9277, 0.1817], ["Y", 0.3328, 0.554, 0.8721], ["O", 0.4222, 0.5481, 0.0641], ["O", 0.9436, 0.669, 0.8416], ["O", 0.7186, 0.4367, 0.5182], ["O", 0.8497, 0.3582, 0.2014], ["O", 0.734, 0.0388, 0.9589], ["O", 0.1272, 0.9181, 0.8606], ["O", 0.5358, 0.2753, 0.5107], ["Ti", 0.7516, 0.9387, 0.6566], ["O", 0.087, 0.2831, 0.2629], ["O", 0.4451, 0.2171, 0.9443], ["Ti", 0.857, 0.4482, 0.6235], ["O", 0.8122, 0.9017, 0.5054], ["O", 0.9624, 0.0861, 0.0309], ["Y", 0.8222, 0.7267, 0.1761], ["O", 0.8421, 0.583, 0.3288], ["O", 0.7272, 0.7855, 0.0011], ["Y", 0.8087, 0.2235, 0.8228], ["O", 0.0508, 0.1725, 0.4994]]}, "structure_after_r2scan": {"lattice_angstrom": [[10.903, -0.139, -0.113], [-0.139, 11.04, -0.017], [-0.113, -0.017, 10.954]], "sites_fractional": [["Ti", 0.1723, 0.9986, 0.728], ["O", 0.6153, 0.4575, 0.2806], ["O", 0.1627, 0.6448, 0.8175], ["Y", 0.6735, 0.9556, 0.3504], ["Ti", 0.4871, 0.7647, 0.6872], ["Y", 0.8052, 0.1449, 0.1387], ["Y", 0.1622, 0.3073, 0.6356], ["Ti", 0.0528, 0.6558, 0.9735], ["O", 0.955, 0.5645, 0.0711], ["O", 0.3359, 0.0298, 0.8081], ["O", 0.223, 0.3636, 0.8373], ["Y", 0.5419, 0.4325, 0.6614], ["O", 0.7925, 0.822, 0.7623], ["O", 0.5945, 0.6464, 0.6821], ["O", 0.6558, 0.7671, 0.2942], ["Y", 0.1181, 0.104, 0.1715], ["Y", 0.4884, 0.7116, 0.3682], ["O", 0.515, 0.4701, 0.8503], ["Ti", 0.9598, 0.2421, 0.389], ["Y", 0.152, 0.7998, 0.2182], ["O", 0.9056, 0.6171, 0.5761], ["O", 0.1015, 0.5873, 0.2941], ["O", 0.314, 0.0457, 0.558], ["O", 0.9828, 0.7804, 0.3476], ["Y", 0.485, 0.1017, 0.6561], ["Ti", 0.3042, 0.5748, 0.5346], ["O", 0.4887, 0.2847, 0.1713], ["O", 0.3401, 0.5083, 0.6732], ["Y", 0.731, 0.6458, 0.8454], ["Ti", 0.8478, 0.4265, 0.0488], ["Ti", 0.3246, 0.0109, 0.3997], ["O", 0.2344, 0.4076, 0.4711], ["O", 0.2202, 0.7091, 0.0458], ["O", 0.365, 0.2567, 0.7031], ["Ti", 0.1355, 0.4289, 0.3348], ["Ti", 0.7581, 0.4314, 0.3402], ["O", 0.9613, 0.3443, 0.9386], ["Ti", 0.656, 0.9318, 0.0522], ["O", 0.1333, 0.1537, 0.7599], ["O", 0.4427, 0.5297, 0.4515], ["Ti", 0.98, 0.6297, 0.4175], ["O", 0.9816, 0.4175, 0.4322], ["O", 0.1692, 0.9572, 0.344], ["O", 0.8576, 0.2782, 0.6223], ["O", 0.7784, 0.2491, 0.3854], ["Y", 0.3082, 0.873, 0.9501], ["Y", 0.432, 0.1058, 0.1244], ["O", 0.3375, 0.1475, 0.3096], ["O", 0.9417, 0.0967, 0.2996], ["O", 0.0321, 0.4559, 0.6911], ["O", 0.5708, 0.9126, 0.6826], ["O", 0.7236, 0.5325, 0.0278], ["Y", 0.9149, 0.9291, 0.9164], ["O", 0.85, 0.048, 0.7423], ["O", 0.7728, 0.4623, 0.7587], ["Y", 0.5614, 0.3932, 0.0282], ["Ti", 0.6954, 0.236, 0.5396], ["O", 0.4898, 0.9322, 0.023], ["O", 0.2125, 0.2154, 0.0229], ["O", 0.0929, 0.9077, 0.6161], ["O", 0.6591, 0.0746, 0.5347], ["O", 0.3229, 0.6969, 0.2615], ["O", 0.4076, 0.7416, 0.8282], ["O", 0.9992, 0.7928, 0.0617], ["O", 0.2794, 0.4352, 0.2407], ["O", 0.25, 0.9649, 0.1172], ["Y", 0.9996, 0.9633, 0.4578], ["O", 0.6367, 0.2433, 0.7113], ["Ti", 0.0504, 0.62, 0.6952], ["Ti", 0.1273, 0.3458, 0.968], ["O", 0.7367, 0.2917, 0.9984], ["Ti", 0.2909, 0.5734, 0.1471], ["O", 0.1359, 0.6336, 0.5416], ["Ti", 0.3136, 0.2024, 0.8531], ["O", 0.464, 0.9216, 0.3749], ["O", 0.1741, 0.4954, 0.024], ["O", 0.3853, 0.7343, 0.5513], ["Y", 0.4352, 0.3459, 0.3427], ["O", 0.6192, 0.0628, 0.1851], ["O", 0.7917, 0.9272, 0.179], ["Y", 0.3355, 0.5524, 0.8727], ["O", 0.4244, 0.5485, 0.0665], ["O", 0.9425, 0.6598, 0.8389], ["O", 0.7179, 0.4354, 0.5155], ["O", 0.8477, 0.3604, 0.2003], ["O", 0.7353, 0.0405, 0.9593], ["O", 0.1199, 0.9176, 0.8616], ["O", 0.5302, 0.273, 0.507], ["Ti", 0.7532, 0.938, 0.6588], ["O", 0.0816, 0.2841, 0.2659], ["O", 0.4498, 0.2125, 0.9418], ["Ti", 0.8574, 0.4478, 0.6233], ["O", 0.8121, 0.906, 0.5061], ["O", 0.9681, 0.0858, 0.0405], ["Y", 0.8173, 0.727, 0.1754], ["O", 0.8401, 0.583, 0.3265], ["O", 0.7256, 0.7869, 0.9985], ["Y", 0.8069, 0.2264, 0.8209], ["O", 0.0518, 0.1741, 0.5042]]}, "run_times": ["r²SCAN and HSE06 on the channel's crystal in our DFT code (8 atoms): 44 s on 16 vCPUs (Intel Xeon).", "melt, quench and vibrations of the glass with PET-MAD, 6 runs (99 atoms): 2,020 to 2,360 s each on 4 vCPUs (AMD EPYC).", "r²SCAN relaxation of the glass in our DFT code, 6 runs (99 atoms): 101 to 805 s each on 16 vCPUs (AMD EPYC, Intel Xeon).", "levels of the glass in our DFT code, once with HSE06 and twice with dielectric-dependent PBE0, 6 runs (99 atoms): 215 to 1,195 s each on 16 vCPUs (AMD EPYC, Intel Xeon).", "melt and quench of the insulator on the channel with PET-MAD, 10 runs (225 atoms): 624 to 1,137 s each on 16 vCPUs (AMD EPYC, Intel Xeon).", "r²SCAN relaxation of the stack in our DFT code, 10 runs (225 atoms): 252 to 705 s each on 16 vCPUs (AMD EPYC, Intel Xeon)."]}